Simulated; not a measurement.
{"formula": "RbGd2CuSe4", "space_group": "Cmcm", "property": "band gap", "method": {"name": "HSE06, without phonons or spin–orbit coupling", "program": "dft", "known_error": "In our tests on 80 compounds of Cu or Ag, HSE06 missed the measured gap by 0.35 eV on average, and was usually too narrow."}, "notes": ["HSE06 with spin–orbit coupling isn't set up here for magnets.", "Coordinates of k are in the reciprocal axes of the conventional cell.", "The remaining notes are on the crystal's structure and ground state.", "r²SCAN+rVV10 can choose the wrong magnetic order, or give one to a crystal that really has none."], "structure": {"cell": {"a": 4.139, "b": 14.245, "c": 14.341}, "sites": [["Rb", "4c", 0, 0.1089, 0.25], ["Gd", "8f", 0, 0.3655, 0.0627], ["Cu", "4c", 0, 0.8372, 0.25], ["Se", "4a", 0, 0, 0], ["Se", "4c", 0, 0.4293, 0.25], ["Se", "8f", 0, 0.2633, 0.6117]], "relaxed_in": "r²SCAN+rVV10", "starting_structure": "a measured one from the Crystallography Open Database"}, "values": {"band_gap_eV": 1.68, "gap_type": "indirect", "valence_top_at": "Γ", "conduction_bottom_at": "zone-boundary point k = (0, 1, 0)", "least_direct_gap_eV": 1.87, "least_direct_gap_at": "zone-boundary point k = (0, 1, 0)", "band_gap_with_spin_orbit_eV": null}, "ground_state": {"method": "r²SCAN+rVV10", "program": "dft", "energy_above_hull_meV_per_atom": 0, "band_gap_eV": 1.08, "magnetic_order": "antiferromagnetic"}, "run_times": {"this_property": ["HSE06 single point with band energies (16 atoms, 20 k-points, bands at 2 k-points, spin-polarised): 2.0 min on 16 vCPUs (AMD EPYC)."]}}